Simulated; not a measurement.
{"formula": "HfNiZn", "space_group": "P-62m", "property": "plasma frequency and Fermi velocity", "method": {"name": "r²SCAN", "program": "The DFT code and BoltzTraP2 26.3.1", "known_error": "In our tests on 28 metals, its plasma frequencies missed the measured ones by 13% in the median and were mostly too high, most of all in the magnets Fe and FeSn, at 1.7 and 2.6 times the measured."}, "notes": ["BoltzTraP2 interpolated the bands from 140 irreducible k-points. The sums over the Fermi surface are at 300 K, without spin–orbit coupling. The plasma frequency is Drude's, unscreened. All electrons are taken to have one mean free path λ, which isn't calculated. Correlations that make electrons heavier are left out."], "values": {"plasma_frequency_eV": 3.96, "rms_fermi_velocity_1e5_m_per_s": 3.83, "resistivity_times_mean_free_path_1e-16_ohm_m2": 13.0, "lowest_plasma_frequency_eV": 3.31, "highest_plasma_frequency_eV": 5.02, "resistivity_times_mean_free_path_along_best_axis_1e-16_ohm_m2": 8.19, "resistivity_times_mean_free_path_along_worst_axis_1e-16_ohm_m2": 18.4}, "structure": {"cell": {"a": 6.789, "c": 3.385}, "sites": [["Hf", "3f", 0.4057, 0, 0], ["Ni", "1a", 0, 0, 0], ["Ni", "2d", "1/3", "2/3", 0.5], ["Zn", "3g", 0.7422, 0, 0.5]], "relaxed_in": "r²SCAN", "starting_structure": "a calculated one from the Alexandria database"}, "ground_state": {"method": "r²SCAN", "program": "dft", "energy_above_hull_meV_per_atom": 0, "magnetic_order": "none"}, "notes_on_the_results": {"notes": ["The plasma frequency is 3.31 eV in the ab plane and 5.02 along c, with a root mean square of 3.96. On their own k-mesh, these sums have 0.62 states per eV and atom at the Fermi level.", "The resistivity times λ is 18.4 × 10⁻¹⁶ Ω m² in the ab plane and 8.19 along c, with a harmonic mean of 13.0."]}, "run_times": {"this_property": ["r²SCAN single point with band energies, 2 runs (9 atoms, 432 k-points): 22 s (bands at 140 k-points) and 26 s (bands at 64 k-points) on 4 vCPUs (AMD EPYC).", "r²SCAN single point with band energies (9 atoms, 432 k-points, bands at 320 k-points): 27 s on 16 vCPUs (AMD EPYC).", "BoltzTraP2, band interpolation and Boltzmann transport, 2 runs (9 atoms, 6 bands): 3 s (64 irreducible k-points) and 3 s (140 irreducible k-points) on 4 vCPUs (AMD EPYC).", "Together these used 11 vCPU-minutes."]}}